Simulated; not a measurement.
{"formula": "LaVOSe2", "space_group": "C2/m", "property": "plasma frequency and Fermi velocity", "method": {"name": "r²SCAN", "program": "The DFT code and BoltzTraP2 26.3.1", "known_error": "In our tests on 28 metals, its plasma frequencies missed the measured ones by 13% in the median and were mostly too high, most of all in the magnets Fe and FeSn, at 1.7 and 2.6 times the measured."}, "notes": ["BoltzTraP2 interpolated the bands from 1068 irreducible k-points. The sums over the Fermi surface are at 300 K, without spin–orbit coupling. The plasma frequency is Drude's, unscreened. All electrons are taken to have one mean free path λ, which isn't calculated. Correlations that make electrons heavier are left out.", "These are the figures of the magnetic order that is given, and can change much with that order.", "The remaining notes are on the crystal's structure and ground state.", "One compound that might be among its lowest competing phases, La₁₃V₇O₁₅Se₁₆ (space group Cmc2_1, with 102 atoms in its primitive cell), went uncalculated, so the energy above the hull may be too low.", "r²SCAN can give a metal moments that are too large, or that the real one lacks, and can choose the wrong order."], "caution": "Some of these results are doubtful; see the notes after them.", "values": {"plasma_frequency_eV": 0.57, "rms_fermi_velocity_1e5_m_per_s": 1.72, "resistivity_times_mean_free_path_1e-16_ohm_m2": 358, "lowest_plasma_frequency_eV": 0.17, "highest_plasma_frequency_eV": 0.73, "resistivity_times_mean_free_path_along_best_axis_1e-16_ohm_m2": 202, "resistivity_times_mean_free_path_along_worst_axis_1e-16_ohm_m2": null}, "structure": {"cell": {"a": 11.75, "b": 3.888, "c": 8.493, "beta": 90.05}, "sites": [["La", "4i", 0.2307, 0, 0.6966], ["V", "2a", 0, 0, 0], ["V", "2d", 0, 0.5, 0.5], ["O", "4i", 0.3366, 0, 0.443], ["Se", "4i", 0.0451, 0, 0.3006], ["Se", "4i", 0.3594, 0, 0.0354]], "relaxed_in": "r²SCAN", "starting_structure": "a measured one from the Crystallography Open Database"}, "ground_state": {"method": "r²SCAN", "program": "dft", "energy_above_hull_meV_per_atom": 4, "magnetic_order": "antiferromagnetic"}, "notes_on_the_results": {"notes": ["The plasma frequency is 0.73 eV along b, 0.65 along a and 0.17 along c, with a root mean square of 0.57.", "The resistivity times λ is 202 × 10⁻¹⁶ Ω m² along b, 359 along a and 1500 along c, with a harmonic mean of 358. A product of over 999 isn't given as a value, since it is only rough, and the k-mesh's noise can make it far too low.", "A plasma frequency under 0.2 eV may be mostly the k-mesh's noise.", "In this method it has few carriers, whose number rests on a slight overlap of the bands, so these figures are only rough.", "The remaining notes are on the crystal's structure and ground state.", "The ground state's bands, in r²SCAN, touch or overlap only slightly, and that functional can close a real gap."]}, "run_times": {"this_property": ["r²SCAN single point with band energies, 18 runs (20 atoms, 216 k-points, spin-polarised): from 92 s (bands at 156 k-points) to 14 min (bands at 400 k-points) on 16 vCPUs, summing to 88 min.", "BoltzTraP2, band interpolation and Boltzmann transport, 4 runs (20 atoms, 8 bands): from 2 s (156 irreducible k-points) to 7 s (1,068 irreducible k-points) on 4 vCPUs (Intel Xeon), summing to 15 s.", "Together these used 23 vCPU-hours."]}}